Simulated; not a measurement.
{"formula": "C2H6GaI3Se", "space_group": "P2_1/c", "property": "relaxed structure and formation energy", "method": {"name": "r²SCAN+rVV10", "program": "dft", "known_error": "On molecular and organic crystals with hydrogen in our tests, none with a Hubbard U, it put 14 formation energies 0.1 eV per atom below their measured enthalpies, and made volumes 5% too small, on average. Its competing phases and elements may have used any of our builds. Put on one zero, their energies agreed within 0.13 meV per atom in nine of ten, but about one magnetic run in fifty ended in another state."}, "notes": ["The values with spin–orbit coupling rest on a further run, with no atom moved. All the others leave it out.", "The hull is built from a list of measured and predicted phases of these elements, in the same method. Most of those were relaxed by a learned potential and then loosely by DFT, which in a few left the potential's cell as it was.", "The formation energy leaves out zero-point energy, which matters with so much hydrogen.", "The cohesive energy is relative to free atoms, and not to free molecules.", "The groups are judged by their atoms' distances, and leave out bonds to metals.", "A label such as C1 counts that element's sites, in the structure's order.", "Our list of phases has no other structure of this formula, so none was compared.", "In a crystal of molecules, the gap in r²SCAN+rVV10 was typically 35 to 45% narrower than by G₀W₀ in our tests.", "With spin–orbit coupling a gap in r²SCAN+rVV10 is usually too narrow, so it needn't be nearer the real one than the gap without."], "caution": "Some of these results are doubtful; see the notes after them.", "structure": {"cell": {"a": 7.567, "b": 12.63, "c": 12.281, "beta": 115.78}, "sites": [["Ga", "4e", 0.2347, 0.2011, 0.363], ["C", "4e", 0.1307, 0.6548, 0.8405], ["C", "4e", 0.2561, 0.6691, 0.2323], ["H", "4e", 0.0206, 0.5942, 0.8261], ["H", "4e", 0.1182, 0.7195, 0.8953], ["H", "4e", 0.216, 0.6175, 0.289], ["H", "4e", 0.277, 0.6204, 0.8791], ["H", "4e", 0.2403, 0.6292, 0.15], ["H", "4e", 0.4044, 0.6998, 0.2816], ["Se", "4e", 0.0808, 0.7092, 0.6815], ["I", "4e", 0.1855, 0.0939, 0.1766], ["I", "4e", 0.2911, 0.0907, 0.5476], ["I", "4e", 0.4705, 0.1443, 0.9096]], "relaxed_in": "r²SCAN+rVV10", "before_relaxation": {"source": "a calculated one from the Materials Project", "space_group": "P2_1/c", "cell": {"a": 7.882, "b": 13.075, "c": 12.745, "beta": 115.1}, "sites": [["Ga", "4e", 0.2316, 0.2012, 0.3605], ["C", "4e", 0.1325, 0.6631, 0.8423], ["C", "4e", 0.246, 0.6637, 0.2318], ["H", "4e", 0.0018, 0.63, 0.8375], ["H", "4e", 0.1776, 0.7272, 0.9029], ["H", "4e", 0.1791, 0.6029, 0.2599], ["H", "4e", 0.2413, 0.6043, 0.8642], ["H", "4e", 0.2669, 0.6409, 0.1555], ["H", "4e", 0.3787, 0.6873, 0.302], ["Se", "4e", 0.0829, 0.7147, 0.6867], ["I", "4e", 0.1913, 0.0965, 0.181], ["I", "4e", 0.2922, 0.0942, 0.5412], ["I", "4e", 0.453, 0.145, 0.9017]]}}, "values": {"formation_energy_eV_per_atom": -0.3, "energy_above_hull_meV_per_atom": 16, "cohesive_energy_eV_per_atom": 3.34, "band_gap_eV": 3.03, "gap_is_direct": true, "least_direct_gap_eV": 3.03, "density_g_per_cm3": 3.52, "volume_Å3_per_atom": 20.33, "magnetic_order": "none", "formation_energy_with_spin_orbit_eV_per_atom": -0.295, "band_gap_with_spin_orbit_eV": 2.88, "least_direct_gap_with_spin_orbit_eV": 2.88, "covalent_groups_of_non_metals_per_formula_unit": {"C2H6Se": 1}, "dimensions_of_bonding": 0, "is_polar": false, "nearest_neighbours_Å": {"C–H": 1.09, "C–Se": 1.95, "Ga–Se": 2.48, "Ga–I": 2.53}, "neighbours": {"Ga": "1 Se at 2.48 Å and 3 I (1 at 2.53 and 2 at 2.54 Å) [GaSeI₃ tetrahedron, angles 102 to 115°]", "C1 and C2": "3 H at 1.09 Å and 1 Se at 1.95 Å", "H1, H2, H3, H4, H5 and H6": "1 C at 1.09 Å", "Se": "2 C at 1.95 Å (99° apart) and 1 Ga at 2.48 Å", "I1, I2 and I3": "1 Ga at 2.53 to 2.54 Å"}, "lowest_mixture_of_other_formulas": [{"formula": "CH4", "space_group": "I-43m", "share_of_atoms": 0.577, "formation_energy_eV_per_atom": -0.258, "structure_is_from": "the Materials Project"}, {"formula": "GaI3", "space_group": "P2_1/c", "share_of_atoms": 0.308, "formation_energy_eV_per_atom": -0.543, "structure_is_from": "the Materials Project"}, {"formula": "Se", "share_of_atoms": 0.077}, {"formula": "C", "share_of_atoms": 0.038}], "energy_above_that_mixture_meV_per_atom": 16}, "notes_on_the_results": {"notes": ["DFT reaches this structure both by itself and after a learned potential has taken the relaxation's first steps. No distortion of lower symmetry was looked for, except any that an order of spins or orbitals brings, so the crystal may be unstable against one.", "The strongest bonds, judged by their lengths, form separate GaC₂H₆SeI₃ groups, and the shortest contact between those is H–I at 3.01 Å. Between atoms other than H it is C–I at 3.85 Å.", "The formation energy is relative to α-Ga, graphite, H₂ molecules, trigonal Se and solid I₂.", "No moments survive from a start with parallel spins.", "The band gap is direct, at Γ.", "Its band edges weren't searched for again with spin–orbit coupling, so its gap with that may be too wide."]}, "run_times": {"relaxation_and_ground_state": ["The learned potential PET-MAD, first guess at the structure, which DFT may not use (52 atoms): 25 s on 4 vCPUs (AMD EPYC).", "r²SCAN+rVV10 single point, 3 runs (52 atoms): from 11 s (6 k-points) to 41 s (12 k-points, spin-polarised) on 16 vCPUs (Intel Xeon), summing to 81 s.", "r²SCAN+rVV10 relaxation, 3 runs (52 atoms): from 20 s (6 k-points, 7 steps) to 80 s (12 k-points, 9 steps) on 16 vCPUs (Intel Xeon), summing to 2.5 min.", "r²SCAN+rVV10 single point with band energies, 2 runs (52 atoms, 12 k-points): 25 s (bands at 5 k-points) and 64 s (bands at 52 k-points) on 16 vCPUs (Intel Xeon).", "r²SCAN+rVV10+SOC single point with band energies (52 atoms, 6 k-points, bands at 11 k-points): 84 s on 16 vCPUs (Intel Xeon).", "Together these used 1.8 vCPU-hours."]}}